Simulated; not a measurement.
{"formula": "Cr2AlC", "space_group": "P6_3/mmc", "property": "Raman spectrum", "method": {"name": "harmonic modes at Γ, from force constants by displacements in r²SCAN", "program": "The DFT code, with our own scripts for the modes and their symmetries", "known_error": "In our tests on 8 metals, half of 23 measured Raman lines were met within 2.1%, but three were 13 to 15% off."}, "notes": ["The lines' areas aren't calculated.", "The magnetic order has less symmetry than the atoms, and the modes are averaged over its domains, so any splitting that it causes is left out.", "Scattering by magnons is left out.", "The k-points can move a metal's low modes far: in our tests a denser mesh raised one by half in one metal, and made a large imaginary one real in another.", "The remaining notes are on the crystal's structure and ground state.", "r²SCAN can give a metal moments that are too large, or that the real one lacks, and can choose the wrong order."], "caution": "Some of these results are doubtful; see the notes after them.", "values": {"lines_allowed_by_symmetry": 4, "strongest_line_cm-1": null, "strongest_line_percent_of_area": null, "strongest_line_efficiency_1e-9_per_cm_per_sr": null, "total_efficiency_1e-9_per_cm_per_sr": null, "lines": [{"frequency_cm-1": 157, "symmetry": "E2g", "kinetic_energy_and_motion": "Al 88%"}, {"frequency_cm-1": 246, "symmetry": "E1g", "kinetic_energy_and_motion": "Cr 100%"}, {"frequency_cm-1": 249, "symmetry": "E2g", "kinetic_energy_and_motion": "Cr 88%"}, {"frequency_cm-1": 342, "symmetry": "A1g", "kinetic_energy_and_motion": "Cr 100%"}], "optical_modes_by_where_symmetry_allows_them": {"Raman": "A1g + E1g + 2E2g", "infrared": "2A2u + 2E1u", "neither Raman nor infrared": "2B1g + 2B2u + 2E2u"}}, "structure": {"cell": {"a": 2.852, "c": 12.795}, "sites": [["Cr", "4f", "1/3", "2/3", 0.5857], ["Al", "2c", "1/3", "2/3", 0.25], ["C", "2a", 0, 0, 0]], "relaxed_in": "r²SCAN", "starting_structure": "a calculated one from the Materials Project"}, "ground_state": {"method": "r²SCAN", "program": "dft", "energy_above_hull_meV_per_atom": 0, "magnetic_order": "antiferromagnetic"}, "notes_on_the_results": {"notes": ["In r²SCAN the crystal has no gap, so any laser would be in resonance.", "A separate calculation of its harmonic spectrum, by frozen waves, found no imaginary mode at its own wavevectors.", "The remaining notes are on the crystal's structure and ground state.", "In its magnetic order, a distortion strains the crystal by up to 0.2% and shifts atoms by up to 0.04 Å, which is averaged out in the structure that is given."]}, "run_times": {"this_property": ["r²SCAN finite-difference Γ-point phonons with their ground state (16 atoms, 504 k-points, spin-polarised): 13 min on 16 vCPUs (AMD EPYC)."]}}